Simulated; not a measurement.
{"formula": "Na4CeDy3S8", "space_group": "R-3m", "property": "relaxed structure and formation energy", "method": {"name": "r²SCAN", "program": "our DFT code", "known_error": "On compounds of trivalent lanthanides with 4f in the core in our tests, it missed measured volumes by 1.5% and five formation enthalpies by 0.1 eV per atom on average. Its competing phases and elements may have used any of our builds. Put on one zero, their energies agreed within 0.13 meV per atom in nine of ten, but about one magnetic run in fifty ended in another state."}, "notes": ["A learned potential took the relaxation's first steps, and DFT finished it. No distortion of lower symmetry was looked for, except any that an order of spins or orbitals brings, so the crystal may be unstable against one.", "The hull is built from a list of measured and predicted phases of these elements, in the same method. Most of those were relaxed by a learned potential and then loosely by DFT, which in a few left the potential's cell as it was.", "A label such as Na1 counts that element's sites, in the structure's order.", "The formation energy is relative to bcc Na, fcc Ce, hcp Dy (taken without spin, though weak 5d moments would lower that metal by about 20 meV per atom in r²SCAN with 4f frozen) and orthorhombic S₈.", "Our list of phases has no other structure of this formula, so none was compared.", "Dy is calculated as trivalent, with its 4f electrons held in the core, so their moment and levels are left out. Its PAW file is pslibrary's, regenerated with an added f projector that was set by agreement with VASP.", "Holding 4f in the core leaves false steps in formation energy from one lanthanide to the next. The energy above the hull mostly cancels these steps. r²SCAN leaves the 4f electron of trivalent Ce at the Fermi level, which can make an insulator a metal. A partly filled 4f shell has several states in r²SCAN, and a calculation can end in one that is up to 0.1 eV per atom above the lowest. A frozen 4f shell overstates the lanthanides' contraction. In our r²SCAN tests against measured cells, insulators' volumes were typically 2% too large with Pr or Nd and 1 to 2% too small with Dy to Tm, against 0.5% too large with Y, La or Lu.", "Beside the open 4f shell of trivalent Ce, Eu or Yb, the gap in r²SCAN usually opens at the 4f levels, and was 4 to 8 times too narrow in our tests on five oxides.", "r²SCAN can choose the wrong magnetic order, or give one to a crystal that really has none.", "The moment on Ce is the spin alone, without the orbital moment, which opposes the spin and is usually larger."], "caution": "Some of these results are doubtful; see the notes after them.", "structure": {"cell": {"a": 8.04, "c": 19.85}, "sites": [["Na", "3a", 0, 0, 0], ["Na", "9e", 0.5, 0, 0], ["Ce", "3b", 0, 0, 0.5], ["Dy", "9d", 0.5, 0, 0.5], ["S", "6c", 0, 0, 0.2424], ["S", "18h", 0.1621, 0.8379, 0.0898]], "relaxed_in": "r²SCAN", "before_relaxation": {"source": "a calculated one from the Alexandria database", "space_group": "R-3m", "cell": {"a": 8.052, "c": 20.019}, "sites": [["Na", "3a", 0, 0, 0], ["Na", "9e", 0.5, 0, 0], ["Ce", "3b", 0, 0, 0.5], ["Dy", "9d", 0.5, 0, 0.5], ["S", "6c", 0, 0, 0.242], ["S", "18h", 0.1631, 0.8369, 0.0904]]}}, "values": {"formation_energy_eV_per_atom": -2.129, "energy_above_hull_meV_per_atom": 6, "band_gap_eV": 0.69, "density_g_per_cm3": 4.38, "volume_Å3_per_atom": 23.15, "magnetic_order_without_the_4f_moments_of_Dy": "ferromagnetic", "kind_of_order_is_decided_in_this_method": false, "net_moment_without_the_4f_moments_of_Dy_μB_per_formula_unit": 1.0, "dimensions_of_bonding": 3, "is_polar": false, "nearest_neighbours_Å": {"Dy–S": 2.75, "Ce–S": 2.83, "Na–S": 2.88}, "neighbours": {"Na1": "6 S at 2.88 Å [NaS₆ octahedron, angles 86 to 94°]", "Na2": "6 S (2 at 2.94 and 4 at 2.95 Å) [NaS₆ octahedron, angles 86 to 94°]", "Ce": "6 S at 2.83 Å [CeS₆ octahedron, angles 86 to 94°]", "Dy": "6 S (4 at 2.75 and 2 at 2.76 Å) [DyS₆ octahedron, angles 86 to 94°]", "S1": "3 Dy at 2.76 Å and 3 Na at 2.94 Å", "S2": "2 Dy at 2.75 Å, 1 Ce at 2.83 Å and 3 Na (1 at 2.88 and 2 at 2.95 Å)"}, "lowest_mixture_of_other_formulas": [{"formula": "NaDyS2", "space_group": "R-3m", "share_of_atoms": 0.75, "formation_energy_eV_per_atom": -2.148, "structure_is_from": "the Materials Project"}, {"formula": "NaCeS2", "space_group": "R-3m", "share_of_atoms": 0.25, "formation_energy_eV_per_atom": -2.094, "structure_is_from": "the Materials Project"}], "energy_above_that_mixture_meV_per_atom": 6}, "notes_on_the_results": {"notes": ["Another state ties with parallel spins, which are shown by convention.", "Through its 6 S, Na1 shares edges with 6 Na and 6 Dy, and corners with 6 Ce. Through its 6 S, Na2 shares edges with 6 Na, 2 Ce and 4 Dy, and corners with 6 Dy. Through its 6 S, Ce shares edges with 6 Na and 6 Dy, and corners with 6 Na. Through its 6 S, Dy shares edges with 6 Na, 2 Ce and 4 Dy, and corners with 6 Na.", "The magnetic order is undecided, since the lowest states are too close to rank with confidence.", "Whether the band gap is direct is left open, since the calculated cell is nearly 4 copies of a smaller one, whose bands it folds together."]}, "run_times": {"relaxation_and_ground_state": ["The learned potential PET-OMat, first guess at the structure, which DFT may not use (16 atoms): 10 s on 4 vCPUs (AMD EPYC).", "Our DFT code, r²SCAN single point, 2 runs (16 atoms): 10 s (4×4×4 k-mesh, light settings) and 26 s (3×3×3 k-mesh, spin-polarised) on 4 vCPUs (Intel Xeon).", "Our DFT code, r²SCAN single point (32 atoms, 32 k-points, spin-polarised, light settings): 23 s on 16 vCPUs (Intel Xeon).", "Our DFT code, r²SCAN relaxation (16 atoms, 4×4×4 k-mesh, spin-polarised, 6 steps): 49 s on 16 vCPUs (Intel Xeon).", "Our DFT code, r²SCAN single point, 6 runs (spin-polarised): from 27 s (32 atoms, 32 k-points, light settings) to 2.3 min (32 atoms, 60 k-points) on 16 vCPUs (Intel Xeon), summing to 5.8 min.", "Our DFT code, r²SCAN single point (16 atoms, 4×4×4 k-mesh, spin-polarised, light settings): 58 s on 4 vCPUs (Intel Xeon).", "Our DFT code, r²SCAN single point with band energies, 2 runs (16 atoms, 128 k-points, spin-polarised): 38 s (bands at 60 k-points) and 39 s (bands at 28 k-points) on 16 vCPUs (Intel Xeon).", "Together these used 2.3 vCPU-hours."]}}